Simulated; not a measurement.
{"formula": "YRuGeSi", "space_group": "P2_1/m", "property": "electric field gradients and quadrupole couplings", "method": {"name": "r²SCAN", "program": "dft", "known_error": "In our tests on 74 crystals, 83 quadrupole couplings of various elements lay typically 10% from the measured ones, and within 25% four times in five, though small ones can be far off."}, "notes": ["The gradients are for atoms at rest. Vzz is the tensor's principal value of largest size. A coupling is the size of eQVzz/h, for the isotope's tabulated quadrupole moment Q (Stone, IAEA, INDC(NDS)-0833, 2021)."], "caution": "Some of these results are doubtful; see the notes after them.", "values": {"sites": {"Y": {"Vzz_1e21_V_per_m2": 2.36, "asymmetry": 0.75}, "Ru": {"Vzz_1e21_V_per_m2": -3.29, "asymmetry": 0.36, "isotope": "101Ru", "quadrupole_coupling_size_MHz": 36.6, "highest_NQR_line_MHz": 10.7}, "Ge": {"Vzz_1e21_V_per_m2": -9.74, "asymmetry": 0.47, "Vzz_axis": "at 29° to its shortest bond (to Ru)", "isotope": "73Ge", "quadrupole_coupling_size_MHz": 46.2, "highest_NQR_line_MHz": 7.56}, "Si": {"Vzz_1e21_V_per_m2": -2.76, "asymmetry": 0.58}}}, "structure": {"cell": {"a": 4.407, "b": 4.082, "c": 8.277, "beta": 101.05}, "sites": [["Y", "2e", 0.1048, 0.25, 0.2087], ["Ru", "2e", 0.3798, 0.25, 0.609], ["Ge", "2e", 0.4355, 0.25, 0.9045], ["Si", "2e", 0.8347, 0.25, 0.506]], "relaxed_in": "r²SCAN", "starting_structure": "a guess, made by putting other elements into another crystal's structure, and relaxing or resizing it with learned potentials"}, "ground_state": {"method": "r²SCAN", "program": "dft", "energy_above_hull_meV_per_atom": 0, "magnetic_order": "none"}, "notes_on_the_results": {"notes": ["By Löwdin's projections, Ge's p orbital along the axis of Vzz holds 1.08 electrons, and the two across it 0.95 each on average. These counts move charge from anions to cations, so they compare only between sites with like neighbours, and to about 0.03 electron. In our tests an imbalance of under 0.2 electron followed the gradient poorly.", "At Y, Ru and Si, a coarser mesh of k-points may change the gradient by up to a quarter, or by 0.04 × 10²¹ V/m² where it is small."]}, "run_times": {"this_property": ["r²SCAN single point with electric field gradients, 2 runs (8 atoms): 20 s (1,320 k-points) and 26 s (2,660 k-points) on 16 vCPUs (AMD EPYC).", "r²SCAN single point (8 atoms, 600 k-points): 10 s on 16 vCPUs (AMD EPYC).", "Together these used 15 vCPU-minutes."]}}